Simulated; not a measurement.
{"material": "amorphous Al₂O₃", "defect": "O vacancy", "method": "These results are calculated by density functional theory, in the hybrid HSE06 unless a key names another functional. The film is modelled by 6 periodic cells, with no surface, which were chosen from 8 for a low energy and a wide gap. First the learned potential PET-MAD-S 1.6 quenched them from the melt at about 60 K/ps, with springs to keep hot anions from pairing. r²SCAN then aged each by keeping whichever of over 100 local disturbances lowered it, and r²SCAN+rVV10 relaxed it to zero stress. Plain r²SCAN then relaxed its atoms once more. Each site is a random O atom of a cell. The film only relaxes about the defect, and isn't melted or annealed with it. The search can move the defect by a bond or more, and to another place at each charge. Our plane-wave PAW DFT code relaxed each charge at fixed volume and spin, first in r²SCAN (500 eV) from distorted starts and from the neighbouring charges' structures, and then in HSE06 (450 eV) from the best of those, at the k-point (¼, ¼, ¼), with Γ too for the band edges. Spin–orbit coupling and zero-point motion are left out. Charged cells have Kumagai and Oba's correction, and vertical levels that of Gake et al., both in our own code, with the film's dielectric constants from perturbation theory in r²SCAN, at Γ in one to three of its cells.", "known_error": "In our tests, mostly on vacancies, H and main-group guests in oxides and nitrides, a site's thermodynamic level in HSE06 moved by 0.05 eV in VASP at the same structures (root mean square), by 0.2 in a cell four times as large, and by 0.2 with 60% more starts, which moved a mean of six sites by 0.1. Most hardly moved, and a few by 1 eV or more. Those starts moved HSE06's vertical levels by 0.4 eV, and formation energies in both HSE06 and r²SCAN by 0.2, apart from two sites in Si₃N₄. Where we compared them, HSE06's gaps of such cells lay from about 1.5 eV under measured ones (SiO₂ and AlN) to about 1 over (Nb₂O₅), so whether a level near an edge is in a real film's gap isn't settled.", "check_against_measurements": "In HSE06, eleven vertical levels in amorphous oxides were 0.9 eV from measured absorption, photoemission and detrapping energies (root mean square), which misses our bar of 0.6, though an absorption also has the attraction that these leave out. The error in a change was 1.2 eV, against 2.1 for predicting none. HSE06's thermodynamic levels in two silicate glasses failed against redox potentials in melts: under 80% of pairs were in order, and changes were worse than predicting none. A melt compensates each charge and these cells don't, and the errors follow the defect's charge, by about 1 eV for each unit.", "definitions": "A level is the Fermi level at which two relaxed charges are equal in energy, whatever barrier lies between them. A vertical level keeps the atoms of its first charge, and has no attraction between electron and hole. Each method's edges are its own highest filled and lowest empty levels of the same cell with nothing added. They can be tail states, and they and the film's own traps can lie on the miscoordinated atoms that a fast quench leaves. U is the level at which a charge gains an electron less that at which it loses one. It is given only at sites where every carrier is on or beside the defect, so its mean needn't be the difference of the mean levels. A carrier counts as spread if under about half of it lies in a sphere of 15 atoms' volume. So small a cell can't hold a shallow, hydrogen-like state. A state with no unpaired electron is spin-restricted. Each method has its own state of each charge, which is the lowest that it found, except that one with a spread carrier has to be 0.7 eV lower to count, and one with a carrier trapped elsewhere 0.5 eV. Charges that weren't tried can be lower, as the film itself can trap further carriers. A bond is any contact within 0.45 Å of the covalent radii's sum that no third atom bridges at over 80°. Formation energies have the Fermi level at the method's own valence edge, and exchange atoms with O₂ molecules. They leave out what the glass itself gained, where undoing the defect shows a gain. That as first relaxed is of the vacancy where it was made, with no search. An atom's spin or share is that in its Voronoi cell.", "charges_tried": ["+2", "+1", "0", "−1", "−2"], "site": "5 of 12", "place_angstrom": [2.98, 7.2, 1.03], "bonds_of_the_O_that_was_there_in_r2scan": "Al at 1.73, Al at 1.78, Al at 1.81 Å", "the_host_cells_atoms_by_number_of_bonds_in_r2scan": {"Al": {"4": 24, "5": 18, "6": 2}, "O": {"2": 4, "3": 58, "4": 4}}, "structure_before_relaxing_made_from_the_r2scan_host": {"lattice_angstrom": [[10.76, 0.053, -0.124], [0.053, 10.451, 0.085], [-0.123, 0.085, 10.452]], "positions_angstrom": {"Al1": [5.57, 2.21, 2.63], "Al2": [6.56, 7.58, 10.44], "Al3": [8.26, 2.24, 7.97], "Al4": [1.29, 0.27, 4.81], "Al5": [3.82, 8.8, 1.04], "Al6": [1.55, 2.89, 6.32], "Al7": [9.18, 9.46, 0.87], "Al8": [4.74, 8.93, 8.48], "Al9": [1.46, 7.59, 5.53], "Al10": [5.71, 5.03, 8.74], "Al11": [4.79, 2.95, 6.31], "Al12": [0.52, 2.79, 3.82], "Al13": [7.01, 4.79, 1.19], "Al14": [9.42, 7.19, 7.05], "Al15": [5.37, 8.27, 4.06], "Al16": [2.75, 3.85, 2.06], "Al17": [10.48, 10.25, 8.64], "Al18": [10.44, 5.08, 5.86], "Al19": [2.83, 6.94, 2.74], "Al20": [4.54, 10.47, 5.92], "Al21": [7.46, 10.22, 8.78], "Al22": [10.41, 4.63, 1.31], "Al23": [8.62, 9.51, 6.16], "Al24": [3.4, 6.16, 10.21], "Al25": [3.14, 4.82, 4.74], "Al26": [3.12, 3.59, 9.37], "Al27": [5.78, 2.25, 10.0], "Al28": [2.93, 1.21, 8.31], "Al29": [8.92, 5.18, 9.27], "Al30": [6.13, 7.31, 6.44], "Al31": [8.54, 0.95, 3.16], "Al32": [6.01, 5.14, 3.85], "Al33": [3.06, 6.56, 7.48], "Al34": [6.32, 10.14, 1.97], "Al35": [1.05, 0.19, 1.58], "Al36": [1.97, 8.87, 8.66], "Al37": [7.49, 4.44, 6.65], "Al38": [0.41, 7.01, 9.93], "Al39": [7.26, 1.35, 5.45], "Al40": [3.32, 0.72, 3.01], "Al41": [8.61, 3.69, 3.66], "Al42": [7.81, 7.52, 2.64], "Al43": [0.09, 2.44, 9.64], "Al44": [0.0, 8.19, 3.4], "O45": [5.49, 1.46, 5.67], "O46": [1.37, 1.04, 3.14], "O47": [6.76, 8.82, 3.2], "O48": [6.01, 1.39, 1.1], "O49": [0.59, 1.65, 5.54], "O50": [2.71, 6.13, 5.79], "O51": [1.42, 7.17, 3.69], "O52": [3.29, 5.27, 3.04], "O53": [8.05, 2.66, 6.27], "O54": [7.42, 4.56, 4.71], "O55": [8.45, 0.11, 4.7], "O56": [7.04, 1.45, 9.08], "O57": [8.14, 3.91, 8.41], "O58": [0.55, 8.76, 9.71], "O59": [2.18, 8.19, 7.05], "O60": [5.66, 6.67, 4.78], "O61": [8.12, 8.06, 0.96], "O62": [2.06, 6.72, 9.09], "O63": [5.58, 8.93, 0.88], "O64": [3.78, 5.03, 8.49], "O65": [10.69, 9.37, 1.88], "O66": [9.83, 6.63, 8.74], "O67": [9.94, 9.14, 7.24], "O68": [5.09, 0.41, 3.1], "O69": [5.96, 3.98, 10.24], "O70": [1.73, 2.61, 9.02], "O71": [7.2, 2.04, 3.66], "O72": [0.63, 9.15, 4.82], "O73": [3.06, 0.19, 4.79], "O74": [4.6, 7.49, 7.51], "O75": [3.69, 2.42, 2.53], "O76": [8.96, 9.92, 9.63], "O77": [0.31, 1.04, 0.32], "O78": [3.44, 9.02, 9.66], "O79": [9.87, 1.58, 8.32], "O80": [6.56, 5.89, 7.41], "O81": [1.49, 0.12, 8.21], "O82": [6.68, 6.2, 2.35], "O83": [2.82, 10.17, 1.64], "O84": [3.09, 4.43, 0.42], "O85": [3.17, 2.38, 6.88], "O86": [5.46, 9.03, 5.64], "O87": [3.96, 8.22, 3.06], "O88": [7.87, 7.94, 6.38], "O89": [8.11, 0.08, 1.75], "O90": [8.69, 4.37, 1.95], "O91": [10.12, 4.03, 10.1], "O92": [0.2, 6.18, 1.0], "O93": [7.58, 5.92, 10.23], "O94": [5.14, 6.53, 10.01], "O95": [4.21, 10.43, 7.67], "O96": [8.94, 5.47, 6.64], "O97": [10.19, 4.22, 4.36], "O98": [4.72, 4.14, 5.0], "O99": [0.75, 4.2, 7.04], "O100": [7.59, 0.22, 7.0], "O101": [0.03, 6.78, 6.06], "O102": [9.26, 7.51, 3.5], "O103": [5.93, 3.94, 2.46], "O104": [5.82, 3.59, 7.51], "O105": [4.11, 2.1, 9.4], "O106": [0.99, 3.67, 2.22], "O107": [6.44, 8.82, 8.99], "O108": [2.01, 3.51, 4.68], "O109": [9.7, 2.19, 3.15]}}, "gap_in_hse06_ev": 5.31, "gap_in_r2scan_ev": 4.22, "levels": [{"charges": "+2/+1", "above_valence_edge_in_hse06_ev": 4.59, "below_conduction_edge_in_hse06_ev": 0.72, "above_valence_edge_in_r2scan_ev": 3.66}, {"charges": "+1/0", "above_valence_edge_in_hse06_ev": 3.9, "below_conduction_edge_in_hse06_ev": 1.41, "above_valence_edge_in_r2scan_ev": 3.1}, {"charges": "0/−1", "above_valence_edge_in_hse06_ev": 5.5, "below_conduction_edge_in_hse06_ev": -0.19, "above_valence_edge_in_r2scan_ev": 4.62, "notes_on_hse06": ["Here it lies above the conduction edge, so charge −1 is at best metastable."]}, {"charges": "−1/−2", "above_valence_edge_in_hse06_ev": 4.99, "below_conduction_edge_in_hse06_ev": 0.32, "above_valence_edge_in_r2scan_ev": 4.24}, {"charges": "+2/0", "above_valence_edge_in_hse06_ev": 4.24, "below_conduction_edge_in_hse06_ev": 1.07, "above_valence_edge_in_r2scan_ev": 3.38}, {"charges": "0/−2", "above_valence_edge_in_hse06_ev": 5.25, "below_conduction_edge_in_hse06_ev": 0.06, "above_valence_edge_in_r2scan_ev": 4.43}], "vertical_levels": [{"from_charge": "+1", "to_charge": "+2", "above_valence_edge_in_hse06_ev": 2.01, "below_conduction_edge_in_hse06_ev": 3.3}, {"from_charge": "+1", "to_charge": "0", "above_valence_edge_in_hse06_ev": 5.48, "below_conduction_edge_in_hse06_ev": -0.17, "notes_on_hse06": ["Here it lies within the conduction band."]}, {"from_charge": "0", "to_charge": "+1", "above_valence_edge_in_hse06_ev": 0.87, "below_conduction_edge_in_hse06_ev": 4.44}, {"from_charge": "−1", "to_charge": "0", "above_valence_edge_in_hse06_ev": 3.73, "below_conduction_edge_in_hse06_ev": 1.58}, {"from_charge": "−1", "to_charge": "−2", "above_valence_edge_in_hse06_ev": 6.44, "below_conduction_edge_in_hse06_ev": -1.13, "notes_on_hse06": ["Here it lies within the conduction band."]}, {"from_charge": "−2", "to_charge": "−1", "above_valence_edge_in_hse06_ev": 3.67, "below_conduction_edge_in_hse06_ev": 1.64}], "u_by_charge_in_hse06_ev": {"+1": -0.69, "0": 1.6, "−1": -0.51}, "neutral_formation_energy_as_first_relaxed_in_hse06_ev": 6.23, "neutral_formation_energy_as_first_relaxed_in_r2scan_ev": 6.49, "gained_by_the_glass_itself_in_hse06_ev": 0.39, "gained_by_the_glass_itself_in_r2scan_ev": 0.33, "states_in_hse06": [{"charge": "+2", "unpaired_electrons": 0, "lowest_of_the_charges_tried_at_fermi_levels": "below 4.24 eV", "formation_energy_in_hse06_ev": -2.51, "formation_energy_in_r2scan_ev": -0.51, "correction_included_in_hse06_ev": 0.3, "O_atoms_that_moved_over_1.2_angstrom_and_may_have_moved_the_defect": 1, "unpaired_electrons_tried_in_either_method": [0], "starts": {"HSE06": 1, "r²SCAN": 14}, "largest_force_ev_per_angstrom": 0.02, "relaxed_positions_of_atoms_that_moved_over_0.15_angstrom": {"Al2": [6.64, 7.84, 10.45], "Al6": [1.45, 2.91, 6.69], "Al9": [1.6, 7.7, 5.57], "Al10": [6.38, 4.8, 8.76], "Al18": [10.71, 5.09, 5.65], "Al22": [10.51, 4.48, 1.05], "Al24": [2.38, 5.87, 10.27], "Al25": [3.15, 4.89, 4.89], "Al26": [3.45, 3.59, 9.18], "Al27": [5.69, 2.14, 10.07], "Al29": [9.72, 4.78, 8.3], "Al33": [3.08, 6.68, 7.58], "Al37": [7.67, 4.58, 6.2], "Al38": [0.12, 7.16, 9.84], "Al41": [8.66, 3.77, 3.36], "Al43": [0.29, 2.32, 9.51], "O50": [2.85, 6.31, 5.84], "O53": [7.8, 2.79, 6.35], "O54": [7.5, 4.61, 4.45], "O58": [0.35, 8.89, 9.8], "O59": [2.32, 8.33, 7.09], "O61": [8.29, 7.98, 0.91], "O62": [1.7, 7.01, 9.02], "O64": [3.22, 5.28, 8.69], "O66": [9.7, 6.56, 8.64], "O69": [6.12, 3.82, 10.31], "O70": [1.82, 2.66, 8.65], "O74": [4.74, 7.39, 7.68], "O75": [3.7, 2.36, 2.69], "O77": [0.47, 1.08, 0.31], "O80": [6.55, 5.59, 7.11], "O84": [3.01, 4.15, 0.4], "O85": [3.14, 2.25, 6.75], "O87": [4.03, 8.12, 2.96], "O90": [8.76, 4.45, 1.66], "O91": [10.36, 3.94, 9.83], "O92": [0.65, 5.92, 0.66], "O93": [6.57, 6.14, 10.06], "O94": [2.96, 7.09, 11.44], "O96": [9.12, 5.45, 6.54], "O99": [0.24, 4.09, 7.29], "O101": [0.19, 6.78, 6.08], "O104": [5.09, 3.63, 8.03], "O105": [4.0, 1.89, 9.55], "O108": [1.67, 4.01, 5.19]}}, {"charge": "+1", "unpaired_electrons": 1, "carriers": "on or beside the defect", "formation_energy_in_hse06_ev": 2.08, "formation_energy_in_r2scan_ev": 3.15, "correction_included_in_hse06_ev": -0.01, "O_atoms_that_moved_over_1.2_angstrom_and_may_have_moved_the_defect": 1, "atoms_with_most_spin": [{"atom": "Al24", "spin": 0.47, "from_where_the_vacancy_was_made_angstrom": 1.8, "bonds": "O at 1.82, O at 1.84, O at 1.84, O at 2.00 Å"}], "unpaired_electrons_tried_in_either_method": [1], "starts": {"HSE06": 1, "r²SCAN": 27}, "largest_force_ev_per_angstrom": 0.039, "relaxed_positions_of_atoms_that_moved_over_0.15_angstrom": {"Al2": [6.55, 7.78, 10.48], "Al6": [1.45, 2.91, 6.63], "Al10": [6.48, 4.76, 8.76], "Al18": [10.6, 5.12, 5.63], "Al22": [10.4, 4.57, 1.11], "Al24": [3.26, 6.1, 10.18], "Al29": [9.8, 4.79, 8.3], "Al37": [7.65, 4.52, 6.28], "Al41": [8.58, 3.66, 3.42], "Al43": [0.18, 2.31, 9.57], "O54": [7.48, 4.59, 4.52], "O64": [3.55, 5.08, 8.48], "O66": [9.94, 6.55, 8.61], "O69": [6.12, 3.85, 10.31], "O70": [1.7, 2.62, 8.69], "O74": [4.73, 7.43, 7.62], "O80": [6.56, 5.63, 7.15], "O90": [8.67, 4.34, 1.72], "O91": [10.4, 3.98, 9.87], "O93": [6.8, 6.1, 10.06], "O94": [2.75, 7.25, 11.49], "O96": [9.1, 5.46, 6.57], "O97": [10.07, 4.23, 4.25], "O99": [0.32, 4.15, 7.23], "O104": [5.7, 3.34, 7.87], "O105": [3.98, 2.02, 9.48], "O108": [1.71, 3.88, 5.04]}}, {"charge": "0", "unpaired_electrons": 0, "carriers": "on or beside the defect", "lowest_of_the_charges_tried_at_fermi_levels": "above 4.24 eV and below 5.25 eV", "formation_energy_in_hse06_ev": 5.98, "formation_energy_in_r2scan_ev": 6.25, "shortest_new_or_shortened_unbridged_contacts_between_the_films_cations": ["Al19–Al24 at 2.55 Å"], "other_minima": [{"uncorrected_energy_over_this_in_hse06_ev": 0.64, "unpaired_electrons": 0}], "unpaired_electrons_tried_in_either_method": [0, 2], "starts": {"HSE06": 2, "r²SCAN": 48}, "largest_force_ev_per_angstrom": 0.043, "relaxed_positions_of_atoms_that_moved_over_0.15_angstrom": {"Al2": [6.4, 7.73, 10.52], "Al5": [3.98, 8.69, 1.02], "Al6": [1.52, 2.94, 6.58], "Al10": [6.62, 4.85, 8.79], "Al18": [10.5, 5.12, 5.63], "Al19": [2.7, 6.91, 2.55], "Al22": [10.4, 4.54, 1.1], "Al24": [3.13, 6.31, 10.6], "Al26": [3.14, 3.65, 9.21], "Al29": [9.84, 4.76, 8.27], "Al37": [7.51, 4.43, 6.41], "Al41": [8.57, 3.66, 3.47], "Al43": [0.23, 2.29, 9.55], "O50": [2.78, 6.29, 5.74], "O57": [8.25, 3.97, 8.5], "O62": [2.07, 6.77, 9.24], "O63": [5.66, 9.21, 0.84], "O64": [3.48, 4.86, 8.04], "O66": [10.0, 6.52, 8.57], "O70": [1.75, 2.61, 8.67], "O77": [0.53, 1.02, 0.3], "O78": [3.39, 9.15, 9.69], "O80": [6.66, 5.81, 7.28], "O87": [4.04, 8.05, 2.86], "O90": [8.67, 4.29, 1.73], "O91": [10.46, 3.97, 9.85], "O93": [7.01, 6.07, 10.11], "O94": [4.66, 7.13, 10.6], "O97": [10.1, 4.28, 4.19], "O99": [0.34, 4.15, 7.18], "O102": [9.25, 7.66, 3.54], "O104": [6.05, 3.51, 7.47], "O108": [1.77, 3.84, 4.97]}}, {"charge": "−1", "unpaired_electrons": 1, "carriers": "on or beside the defect", "formation_energy_in_hse06_ev": 11.48, "formation_energy_in_r2scan_ev": 10.87, "correction_included_in_hse06_ev": 0.36, "O_atoms_that_moved_over_1.2_angstrom_and_may_have_moved_the_defect": 2, "atoms_with_most_spin": [{"atom": "Al26", "spin": 0.22, "from_where_the_vacancy_was_made_angstrom": 4.2, "bonds": "O at 1.83, O at 1.84, O at 1.86, O at 1.90 Å"}, {"atom": "Al24", "spin": 0.14, "from_where_the_vacancy_was_made_angstrom": 1.7, "bonds": "O at 1.87, O at 1.91, O at 1.94 Å"}, {"atom": "Al10", "spin": 0.12, "from_where_the_vacancy_was_made_angstrom": 5.1, "bonds": "O at 1.81, O at 1.82, O at 1.86, O at 1.95, O at 2.00 Å"}, {"atom": "Al2", "spin": 0.12, "from_where_the_vacancy_was_made_angstrom": 3.6, "bonds": "O at 1.79, O at 1.88, O at 1.92, O at 1.92 Å"}], "unpaired_electrons_tried_in_either_method": [1], "starts": {"HSE06": 1, "r²SCAN": 32}, "largest_force_ev_per_angstrom": 0.02, "relaxed_positions_of_atoms_that_moved_over_0.15_angstrom": {"Al2": [6.32, 7.67, 10.53], "Al4": [1.34, 0.42, 4.89], "Al6": [1.68, 3.18, 6.7], "Al9": [1.52, 7.73, 5.49], "Al10": [6.46, 4.87, 8.83], "Al12": [0.49, 2.9, 3.92], "Al18": [10.55, 5.1, 5.65], "Al22": [10.41, 4.54, 1.1], "Al24": [3.6, 6.26, 10.29], "Al25": [3.13, 4.97, 4.77], "Al26": [3.25, 3.81, 9.09], "Al29": [9.81, 4.79, 8.3], "Al37": [7.54, 4.44, 6.48], "Al38": [0.55, 6.94, 9.93], "Al41": [8.55, 3.65, 3.5], "Al43": [0.28, 2.32, 9.49], "Al44": [-0.04, 8.38, 3.46], "O49": [0.76, 1.9, 5.56], "O50": [2.88, 6.5, 5.55], "O51": [1.35, 7.35, 3.64], "O62": [2.2, 6.68, 9.07], "O64": [3.01, 4.64, 7.45], "O66": [10.08, 6.53, 8.58], "O69": [6.24, 3.81, 10.29], "O70": [1.81, 2.65, 8.64], "O72": [0.63, 9.31, 4.88], "O77": [0.55, 1.07, 0.27], "O80": [6.66, 5.83, 7.31], "O85": [3.24, 2.2, 6.67], "O90": [8.7, 4.29, 1.77], "O91": [10.42, 3.95, 9.86], "O93": [7.0, 6.06, 10.14], "O94": [2.63, 7.35, 11.46], "O97": [10.05, 4.29, 4.22], "O99": [0.25, 4.11, 7.23], "O102": [9.21, 7.73, 3.55], "O108": [1.67, 4.06, 5.04]}}, {"charge": "−2", "unpaired_electrons": 0, "carriers": "on or beside the defect", "lowest_of_the_charges_tried_at_fermi_levels": "above 5.25 eV", "formation_energy_in_hse06_ev": 16.47, "formation_energy_in_r2scan_ev": 15.12, "correction_included_in_hse06_ev": 1.02, "O_atoms_that_moved_over_1.2_angstrom_and_may_have_moved_the_defect": 2, "shortest_new_or_shortened_unbridged_contacts_between_the_films_cations": ["Al10–Al26 at 2.82 Å"], "unpaired_electrons_tried_in_either_method": [0], "starts": {"HSE06": 1, "r²SCAN": 34}, "largest_force_ev_per_angstrom": 0.034, "relaxed_positions_of_atoms_that_moved_over_0.15_angstrom": {"Al2": [6.23, 7.7, 10.57], "Al4": [1.33, 0.42, 4.87], "Al6": [1.71, 3.22, 6.69], "Al10": [5.96, 5.0, 8.9], "Al12": [0.49, 2.92, 3.95], "Al18": [10.46, 5.12, 5.68], "Al19": [2.68, 6.92, 2.67], "Al22": [10.4, 4.51, 1.11], "Al24": [3.63, 6.25, 10.27], "Al26": [3.36, 3.9, 9.05], "Al29": [9.82, 4.78, 8.33], "Al38": [0.61, 6.94, 9.98], "Al43": [0.33, 2.31, 9.48], "Al44": [-0.06, 8.39, 3.46], "O49": [0.75, 1.89, 5.56], "O50": [2.87, 6.5, 5.52], "O51": [1.32, 7.35, 3.63], "O52": [3.14, 5.26, 2.99], "O57": [8.3, 3.92, 8.4], "O62": [2.23, 6.67, 9.05], "O63": [5.52, 9.13, 0.9], "O64": [2.95, 4.63, 7.36], "O66": [10.13, 6.51, 8.61], "O69": [6.28, 3.8, 10.29], "O70": [1.84, 2.67, 8.63], "O72": [0.61, 9.31, 4.88], "O77": [0.58, 1.05, 0.26], "O82": [6.83, 6.13, 2.5], "O85": [3.25, 2.18, 6.65], "O87": [3.98, 8.06, 2.95], "O90": [8.69, 4.27, 1.79], "O91": [10.45, 3.93, 9.87], "O93": [6.84, 6.08, 10.19], "O94": [2.49, 7.35, 11.42], "O97": [10.04, 4.31, 4.23], "O99": [0.24, 4.11, 7.21], "O102": [9.19, 7.77, 3.57], "O105": [4.14, 2.18, 9.28], "O108": [1.71, 4.0, 4.99]}}]}